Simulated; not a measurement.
{"formula": "CsAu", "space_group": "Pm-3m", "property": "relaxed structure and ground state", "method": {"name": "r²SCAN+D4", "program": "dft", "in_general": "The crystal is relaxed with density functional theory in a plane-wave PAW code, using r²SCAN+D4, with spin. That is r²SCAN, a meta-GGA functional, with the D4 correction for dispersion forces. DFT starts from a learned potential's guess (PET-MAD or PET-OMat) where that lies near the starting structure, and from the starting structure too where the guess goes far. A few collinear magnetic orders are tried wherever a moment survives, and the relaxation keeps the starting symmetry unless such an order lowers it. All this is at 0 K, for perfectly ordered crystals, without zero-point energy, spin–orbit coupling or a Hubbard U. D4 adds an attraction between pairs of atoms, whose strength goes by their elements, their numbers of neighbours and their estimated charges, and a term for triples. For many elements the pairs' strength can change abruptly with the number of neighbours, which put steps of up to 40 meV per atom in the energies of their measured crystals as we scaled the cells. Such steps turned up with Be, Na, Mg, K, Ca, Cr, Mn, Fe, Co, Ni, Rb, Sr, Tc, Ru, Pd, In, Sn, Cs, Ba, Eu, Re, Os, Tl and Pb, though seldom with some of them. Smaller ones, of up to about 7 meV per atom, also turned up with some of the other elements, most often Mo and W."}, "notes": ["The dispersion term of r²SCAN+D4 can change abruptly with an atom's number of neighbours. As we scaled measured crystals' cells, this put steps of up to 5 meV per atom in the energies of some with Cs. We didn't check this crystal or its elements' references for such a step. One could make its cell and energy wrong."], "structure": {"cell": {"a": 4.243}, "sites": [["Cs", "1a", 0, 0, 0], ["Au", "1b", 0.5, 0.5, 0.5]], "relaxed_in": "r²SCAN+D4", "starting_structure": "a measured one from the Crystallography Open Database", "before_relaxation": {"space_group": "Pm-3m", "cell": {"a": 4.258}, "sites": [["Cs", "1a", 0, 0, 0], ["Au", "1b", 0.5, 0.5, 0.5]]}}, "values": {"volume_Å3_per_atom": 38.19, "density_g_per_cm3": 7.17, "formation_energy_eV_per_atom": -0.315, "band_gap_eV": 1.29, "least_direct_gap_eV": 1.82, "magnetic_order": "none"}, "measured": ["Measured at 293 K: a = 4.258 Å (Zachwieja, Zeitschrift für anorganische und allgemeine Chemie 619, 1095, 1993; COD 1517937). The relaxed volume is 1.1% smaller."], "notes_on_the_results": {"notes": ["Relaxed CsAu: space group Pm-3m, 2 atoms in the primitive cell, 38.19 Å³ per atom, 7.17 g/cm³", "Neighbours: Cs has 8 Au at 3.67 Å and 6 Cs at 4.24 Å. Au has 8 Cs at 3.67 Å [cube].", "Formation energy: −0.315 eV per atom, from bcc Cs (space group Im-3m) and fcc Au (space group Fm-3m).", "Magnetism: no moments survive from a start with parallel spins.", "Band gap (r²SCAN+D4): 1.29 eV, indirect, from R to X. The least direct gap is 1.82 eV, at R."]}, "run_times": {"this_calculation": ["r²SCAN+D4 single point (2 atoms, 108 k-points, spin-polarised): 2 s on 4 vCPUs (AMD EPYC).", "r²SCAN+D4 relaxation, 2 runs (2 atoms, 4 steps): 3 s (108 k-points) and 4 s (500 k-points) on 4 vCPUs (AMD EPYC).", "r²SCAN+D4 single point with band energies, 2 runs (2 atoms, 108 k-points): 1 s (bands at 5 k-points) and 4 s (bands at 50 k-points) on 4 vCPUs.", "Together these used 56 vCPU-seconds."]}}